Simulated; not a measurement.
{"formula": "K5HF4", "space_group": "R-3m", "property": "spin–orbit splittings at the band edges", "method": {"name": "r²SCAN with spin–orbit coupling", "program": "dft", "known_error": "In our tests on 11 semiconductors with no atom heavier than tellurium, r²SCAN's split-off energies were typically 5% under the measured ones (in Carrier and Wei, arXiv:cond-mat/0403409), while its gaps are usually too narrow, and its spin splittings have had only one test against measurement (Sakano et al., arXiv:1205.3005)."}, "notes": ["The bands, and so the gap, were made self-consistent with spin–orbit coupling, with no atom moved.", "The crystal has an inversion, which with time reversal keeps every level twofold, so no band's spins are split.", "Coordinates of k are in the reciprocal axes of the conventional cell.", "The remaining notes are on the crystal's structure and ground state.", "The gap in r²SCAN is typically 20 to 30% too narrow, by our tests."], "structure": {"cell": {"a": 3.799, "c": 46.507}, "sites": [["K", "3a", 0, 0, 0], ["K", "6c", 0, 0, 0.2026], ["K", "6c", 0, 0, 0.3986], ["H", "3b", 0, 0, 0.5], ["F", "6c", 0, 0, 0.098], ["F", "6c", 0, 0, 0.3007]], "relaxed_in": "r²SCAN", "starting_structure": "a calculated one from the Open Quantum Materials Database"}, "values": {"r²SCAN_gap_without_the_coupling_eV": 3.89, "r²SCAN_gap_with_the_coupling_eV": 3.89, "valence_top_at": "near k = (0.33, 0.33, 0.5)", "conduction_bottom_at": "zone-boundary point k = (0, 0, 1.5)", "valence_spin_splitting_meV": 0, "valence_spin_splitting_coefficient_α_eV_Å": 0, "conduction_spin_splitting_meV": 0, "conduction_spin_splitting_coefficient_α_eV_Å": 0}, "ground_state": {"method": "r²SCAN", "program": "dft", "energy_above_hull_meV_per_atom": 3, "magnetic_order": "none"}, "notes_on_the_results": {"notes": ["Without the coupling, neither edge is a threefold level that lies clear of the other bands, so no split-off energy is given."]}, "run_times": {"this_property": ["r²SCAN+SOC single point with band energies (10 atoms, 64 k-points, with a search for the band edges over many further k-points): 8 s on 16 vCPUs (AMD EPYC)."]}}